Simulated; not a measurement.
{"formula": "Hf2CuSi4", "space_group": "Cmcm", "property": "Seebeck coefficient against doping and temperature", "of": {"carriers": "electrons"}, "method": {"name": "Boltzmann equation at a constant relaxation time, on r²SCAN's bands with spin–orbit coupling", "program": "The DFT code and BoltzTraP2 26.3.1", "known_error": "In our tests on six undoped semimetals at 300 K, it had the wrong sign in four, and missed the measured coefficients by 9 to 177 μV/K. In later tests with the DFT code on ScAs and WSi₂, whose bands overlap by over 1 eV, it had the right signs, and missed their small coefficients by up to 7 μV/K. Our only test on a doped crystal whose bands overlap by over 0.1 eV in r²SCAN was Cu₃SbSe₄, which is really a semiconductor, and there it missed measured coefficients by up to 340 μV/K."}, "notes": ["Each mass is that of one parabolic band with as many electrons and the same conductivity or Seebeck coefficient. Those are of the electrons alone, and count the undoped crystal's own among them.", "The values without an axis are for grains of all orientations side by side.", "While one sign of carrier conducts, the coefficient depends on how the relaxation time changes with energy, and not on its length. The second set of values has scattering in proportion to the density of states, which in doped crystals missed measurements by more, nearly always falling short, and sometimes had the wrong sign. Among undoped semimetals it had the measured sign in CoSi, NbP, NbAs, TaAs and ScAs, but on r²SCAN's bands not in Fe₂VAl.", "Doping only moves the Fermi level in the static crystal's bands, which is crude at 10²¹ per cm³. Phonon drag and polarons are left out, and whether the crystal can be so doped or so heated isn't calculated."], "caution": "Some of these results are doubtful; see the notes after them.", "values": {"seebeck_coefficient_microvolt_per_K": null}, "structure": {"cell": {"a": 3.662, "b": 32.474, "c": 3.654}, "sites": [["Hf", "4c", 0, 0.0468, 0.25], ["Hf", "4c", 0, 0.3236, 0.25], ["Cu", "4c", 0, 0.75, 0.25], ["Si", "4c", 0, 0.203, 0.25], ["Si", "4c", 0, 0.4759, 0.25], ["Si", "4c", 0, 0.6122, 0.25], ["Si", "4c", 0, 0.8876, 0.25]], "relaxed_in": "r²SCAN", "starting_structure": "a calculated one from the Materials Project"}, "ground_state": {"method": "r²SCAN", "program": "dft", "energy_above_hull_meV_per_atom": 3, "magnetic_order": "none"}, "notes_on_the_results": {"notes": ["The interpolation misses further points by about 14 meV and puts a band edge 42 meV beyond every calculated level, which is more than our check allows. So the figures are only a guide, and aren't counted as this crystal's values.", "The undoped crystal's own electrons and holes change the coefficient by 10 μV/K or more up to 10²⁰ per cm³ at 300 K, up to 10²⁰ at 600 K and up to 10²¹ at 900 K, and the second set's often at heavier doping and lower temperature too. Those values, of which some even have their sign reversed, hang on the overlap, and on giving electrons and holes the same relaxation time.", "The bands have an overlap of 2.84 eV, against an overlap of 2.85 eV without spin–orbit coupling. A narrow gap or an overlap can change much with the method, and these results with it.", "Within 0.3 eV of their bottom, the conduction bands have minima at the zone-boundary point k = (0.5, 0.5, 0.5) (one valley). Here k is in the reciprocal axes of the conventional cell. Valleys with a barrier of under 15 meV between them count as one.", "BoltzTraP2 interpolated the bands from 761 k-points that symmetry leaves distinct, and misses further points in and around the overlap by about 14 meV.", "If the real crystal has a gap, even HSE06 may leave it too narrow or closed, since the structure was relaxed without one, which can move the bonds that set it.", "The undoped values hang on the overlap, and the coefficient above all on the assumption that electrons and holes have the same relaxation time. At 300, 600 and 900 K the two sets disagree even in its sign, so the bands alone don't settle it.", "No doping that was calculated gives the coefficient the carriers' own sign, so they have no power factor."]}, "run_times": {"this_property": ["r²SCAN+SOC single point with band energies, 7 runs (14 atoms, 252 k-points): from 45 s (bands at 45 k-points) to 87 s (bands at 121 k-points) on 16 vCPUs (AMD EPYC), summing to 7.9 min.", "BoltzTraP2, band interpolation and Boltzmann transport (14 atoms, 24 bands, 761 irreducible k-points): 42 s on 4 vCPUs (AMD EPYC).", "BoltzTraP2, band interpolation and search for valleys (14 atoms, 24 bands, 761 irreducible k-points): 26 s on 4 vCPUs (AMD EPYC).", "Together these used 2.2 vCPU-hours."]}}